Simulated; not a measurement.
{"material": "amorphous Ni₄₅Hf₃₁P₂₄", "nominal_atomic_percent": {"Hf": 31.0, "Ni": 45.0, "P": 24.0}, "how_its_cells_were_made": "The learned potential PET-MAD-S 1.6 cooled 6 melts of about 100 atoms (starting temperature 2200 to 2500 K) at 24 to 27 K/ps, with its pressure corrected to DFT's, to 45% of their starting temperature, and then to 300 K in a few ps. VASP, in r²SCAN at one k-point, without spin, then relaxed each glass's atoms and volume at 0 K. So fast a quench leaves more disorder than a real glass has, and the composition may really crystallise or unmix.", "cell": "Number 3 of 6. One cell's values scatter about the glass's.", "atoms_in_the_cell": {"Hf": 31, "Ni": 45, "P": 24}, "structure": {"method": "A learned potential's quench, relaxed in r²SCAN by VASP.", "cubic_cell_side_angstrom": 11.235, "positions_angstrom": {"Hf": [[10.68, 8.97, 10.63], [6.81, 5.74, 6.21], [9.42, 2.91, 9.86], [4.33, 5.86, 4.07], [3.96, 7.9, 1.09], [4.23, 3.0, 2.81], [1.33, 0.56, 9.66], [7.59, 10.84, 5.6], [6.62, 8.78, 7.76], [0.28, 2.82, 5.46], [2.83, 5.44, 10.12], [4.49, 1.55, 10.6], [0.43, 11.21, 1.78], [4.04, 9.93, 9.21], [6.66, 4.12, 10.98], [9.57, 6.74, 8.11], [6.5, 2.68, 7.37], [3.53, 11.17, 2.62], [2.03, 7.79, 7.6], [3.57, 3.31, 6.02], [0.68, 4.0, 1.42], [10.84, 11.17, 6.86], [3.85, 10.1, 5.75], [1.19, 6.69, 3.17], [7.44, 10.66, 10.56], [8.4, 3.31, 4.49], [8.33, 0.54, 2.64], [7.72, 7.22, 0.91], [8.83, 6.61, 3.8], [10.31, 9.53, 4.14], [0.68, 4.81, 7.82]], "Ni": [[5.77, 0.79, 1.69], [2.15, 8.37, 10.19], [7.84, 9.02, 3.52], [10.7, 8.28, 1.93], [2.64, 10.51, 0.22], [9.17, 9.53, 8.1], [6.63, 9.58, 1.54], [0.26, 6.83, 5.73], [5.49, 5.09, 8.71], [5.34, 5.44, 1.51], [0.81, 0.3, 4.34], [9.75, 0.16, 0.13], [1.17, 9.48, 5.75], [3.98, 1.14, 7.96], [1.15, 6.74, 0.55], [2.77, 7.7, 5.07], [10.22, 6.01, 1.66], [7.82, 1.92, 0.57], [9.7, 0.84, 4.76], [8.46, 8.29, 5.88], [8.96, 3.88, 1.95], [2.03, 4.1, 3.84], [2.23, 2.9, 8.48], [2.9, 5.4, 1.79], [3.53, 5.59, 7.34], [10.64, 2.26, 3.11], [6.82, 5.21, 3.36], [5.87, 3.58, 4.92], [5.96, 8.55, 10.5], [10.67, 4.7, 3.72], [10.98, 5.11, 10.37], [6.74, 2.99, 2.43], [6.12, 8.31, 5.17], [5.84, 10.4, 3.73], [4.43, 7.38, 8.89], [5.09, 1.16, 5.59], [11.15, 2.25, 8.08], [7.97, 0.51, 8.14], [1.85, 1.24, 6.72], [2.22, 1.79, 0.72], [1.83, 9.32, 3.41], [9.33, 3.89, 7.28], [7.11, 6.64, 9.32], [2.88, 1.45, 4.59], [6.08, 7.43, 2.88]], "P": [[6.26, 1.41, 3.87], [0.91, 3.2, 10.16], [5.74, 11.21, 7.49], [0.59, 6.89, 9.51], [8.32, 8.33, 9.76], [1.65, 2.05, 2.94], [3.83, 3.78, 0.52], [10.5, 8.6, 6.59], [9.95, 2.07, 1.08], [4.26, 3.41, 8.51], [7.73, 4.72, 8.52], [9.03, 5.13, 0.08], [9.91, 5.25, 5.75], [2.04, 5.49, 5.62], [5.38, 6.39, 10.7], [2.14, 10.48, 7.6], [4.93, 10.38, 0.38], [9.04, 1.84, 6.64], [9.98, 0.05, 9.26], [4.56, 7.49, 6.63], [9.05, 9.63, 1.53], [6.96, 1.78, 9.8], [4.3, 8.69, 3.57], [1.5, 8.85, 1.21]]}}, "density": {"method": "The volume that VASP's r²SCAN gave after the learned potential's quench.", "known_error": "Against 31 measured amorphous metals it was 3% high on average, and its root-mean-square error in a change was 9%.", "g_per_cm3": 10.4}, "resistivity": {"method": "Calculated by the Kubo–Greenwood formula, in r²SCAN without spin, by our plane-wave PAW DFT code, at 500 eV on a shifted 3×3×3 mesh. The formula's delta function is broadened to a half-width of 0.1 eV at 1/e of its height. The conductivity is averaged over the axes. The structure is VASP's relaxed one, with no thermal motion, so the temperature enters only by the Fermi function. Spin–orbit coupling, localisation beyond the cell, and a real sample's impurities, voids and surfaces are left out.", "known_error": "It narrowly missed our bar on 93 measured amorphous metals with under 40% of Mn, Fe and Co. It was about 10% low on average, and the root-mean-square error of the logarithm was 26% (32% among films), against 53% for one constant. By a split made afterwards, the 71 that are based on transition metals give 21% against 28%, with 83% of clearly different pairs in the right order, where our bar is 85%. All ten that measure over 300 µΩ cm came out at 0.4 to 0.7 of that. Only one of the 93 held nitrogen, and none was a boride or phosphide of an early transition metal.", "at_300_k_microohm_cm": 223.0, "at_other_broadenings_microohm_cm": {"0.05 eV": 235.0, "0.2 eV": 226.0, "0.4 eV": 221.0}, "notes_on_the_results": {"cautions": ["The ten checked alloys that were calculated at over 200 µΩ cm came out at 0.5 to 1.4 of their measured values, and mostly too low."]}}, "density_of_states": {"method": "Our sums over the same levels, in r²SCAN without spin, by our plane-wave PAW DFT code, each broadened by exp(−x²/s²) with s = 0.15 eV, and counting both spins.", "known_error": "It wasn't checked against measurements. A measured Sommerfeld coefficient is larger than the bare one, by the electrons' coupling to vibrations and spins.", "at_the_fermi_level_per_ev_and_atom": 0.52}, "run_times": ["r²SCAN ground state and Kubo–Greenwood sums in our DFT code (100 atoms): 372 s on 16 vCPUs (AMD EPYC)."]}